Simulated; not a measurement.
{"formula": "NiPt2", "space_group": "P2_1/c", "property": "band gap", "method": {"name": "HSE06, without phonons or spin–orbit coupling", "program": "dft", "known_error": "In our tests HSE06 closed several narrow gaps, of up to 0.3 eV, and an optical one of 0.75 eV. A zero can also be false where the real crystal has a lower symmetry."}, "notes": ["The remaining notes are on the crystal's structure and ground state.", "r²SCAN can give a metal moments that are too large, or that the real one lacks, and can choose the wrong order."], "caution": "The crystal's structure or ground state is in some doubt; see the notes after the results.", "values": {"band_gap_eV": 0.0}, "structure": {"cell": {"a": 6.576, "b": 5.401, "c": 4.744, "beta": 90.73}, "sites": [["Ni", "4e", 0.1658, 0.1256, 0.4205], ["Pt", "4e", 0.1526, 0.6285, 0.4023], ["Pt", "4e", 0.4984, 0.1247, 0.7458]], "relaxed_in": "r²SCAN", "starting_structure": "a calculated one from the Alexandria database"}, "ground_state": {"method": "r²SCAN", "program": "dft", "energy_above_hull_meV_per_atom": 39, "band_gap_eV": 0.0, "band_gap_with_spin_orbit_eV": 0.0, "magnetic_order": "ferromagnetic"}, "notes_on_the_results": {"notes": ["Neither spin has a gap at the Fermi level in HSE06.", "The remaining notes are on the crystal's structure and ground state.", "The crystal lies 39 meV per atom above another structure of this formula, one from Alexandria in space group I4/mmm."]}, "run_times": {"this_property": ["HSE06 single point with band energies (12 atoms, 96 k-points, bands at 11 k-points, spin-polarised): 3.3 min on 16 vCPUs (Intel Xeon).", "HSE06 single point (12 atoms, 96 k-points, spin-polarised): 3.6 min on 16 vCPUs (Intel Xeon).", "Together these used 1.8 vCPU-hours."]}}